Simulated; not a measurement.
{"formula": "La2Pd3Zn4Sn", "space_group": "P-4m2", "property": "Bader charges", "method": {"name": "r²SCAN, with Bader's analysis of the density", "program": "our DFT code", "known_error": "In our tests on over 100 crystals, our DFT code's and VASP's mean charges of an element differed by 0.01 e in the median, and by about 0.3 e at most, in perchlorates, where our DFT code's match a calculation with all the electrons."}, "notes": ["Sites are numbered by element in the order of the structure's list, and are given only where an element's atoms differ by 0.05 e or more.", "A Bader charge is not an oxidation state: in a salt it's usually smaller, and in an alloy it also counts how the atoms share the space.", "Our own script averages the atoms' charges, and gives any maximum of the density on a bond between two like atoms of a non-metal or metalloid to those atoms.", "Electrons between the atoms, as in an electride, count as an atom's unless the density has a maximum there.", "The values leave out spin–orbit coupling."], "structure": {"cell": {"a": 4.263, "c": 11.063}, "sites": [["La", "2g", 0, 0.5, 0.2571], ["Pd", "1a", 0, 0, 0], ["Pd", "2g", 0, 0.5, 0.6276], ["Zn", "1c", 0.5, 0.5, 0.5], ["Zn", "1d", 0, 0, 0.5], ["Zn", "2g", 0, 0.5, 0.8557], ["Sn", "1b", 0.5, 0.5, 0]], "relaxed_in": "r²SCAN", "starting_structure": "a calculated one from the Alexandria database"}, "values": {"mean_charges_e": {"La": 1.58, "Pd": -0.97, "Zn": -0.01, "Sn": -0.2}, "charges_of_unlike_sites_e": {"Pd1": -0.8, "Pd2": -1.06, "Zn1": 0.11, "Zn2": 0.11, "Zn3": -0.13}, "mean_basin_volumes_Å3": {"La": 22.6, "Pd": 22.8, "Zn": 16.0, "Sn": 23.6}}, "ground_state": {"method": "r²SCAN", "program": "our DFT code", "energy_above_hull_meV_per_atom": 70, "magnetic_order": "none"}, "run_times": {"this_property": ["Our DFT code, r²SCAN single point with Bader charges (10 atoms, 432 k-points): 42 s on 4 vCPUs (AMD EPYC)."]}}